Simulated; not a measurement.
{"formula": "La2RuCu", "space_group": "Amm2", "property": "plasma frequency and Fermi velocity", "method": {"name": "r²SCAN", "program": "The DFT code and BoltzTraP2 26.3.1", "known_error": "In our tests on 28 metals, its plasma frequencies missed the measured ones by 13% in the median and were mostly too high, most of all in the magnets Fe and FeSn, at 1.7 and 2.6 times the measured."}, "notes": ["BoltzTraP2 interpolated the bands from 968 irreducible k-points. The sums over the Fermi surface are at 300 K, without spin–orbit coupling. The plasma frequency is Drude's, unscreened. All electrons are taken to have one mean free path λ, which isn't calculated. Correlations that make electrons heavier are left out."], "caution": "The crystal's structure or ground state is in some doubt; see the notes after the results.", "values": {"plasma_frequency_eV": 3.83, "rms_fermi_velocity_1e5_m_per_s": 4.49, "resistivity_times_mean_free_path_1e-16_ohm_m2": 15.5, "lowest_plasma_frequency_eV": 3.36, "highest_plasma_frequency_eV": 4.19, "resistivity_times_mean_free_path_along_best_axis_1e-16_ohm_m2": 13.1, "resistivity_times_mean_free_path_along_worst_axis_1e-16_ohm_m2": 20.4}, "structure": {"cell": {"a": 4.378, "b": 4.052, "c": 10.732}, "sites": [["La", "2a", 0, 0, 0], ["La", "2b", 0.5, 0, 0.2773], ["Ru", "2a", 0, 0, 0.721], ["Cu", "2b", 0.5, 0, 0.5723]], "relaxed_in": "r²SCAN", "starting_structure": "a calculated one from the Alexandria database"}, "ground_state": {"method": "r²SCAN", "program": "dft", "energy_above_hull_meV_per_atom": 64, "magnetic_order": "none"}, "notes_on_the_results": {"notes": ["The plasma frequency is 4.19 eV along a, 3.89 along b and 3.36 along c, with a root mean square of 3.83. On their own k-mesh, these sums have 0.66 states per eV and atom at the Fermi level.", "The resistivity times λ is 13.1 × 10⁻¹⁶ Ω m² along a, 14.5 along b and 20.4 along c, with a harmonic mean of 15.5.", "The remaining notes are on the crystal's structure and ground state.", "Started from a learned potential's guess instead, DFT relaxes the crystal into another form, with space group Amm2 and 23.97 Å³ per atom, which is 5 meV per atom lower.", "Another structure of this formula, one from OQMD in space group P2_1/m, lies 44 meV per atom below the crystal."]}, "run_times": {"this_property": ["r²SCAN single point with band energies, 4 runs (4 atoms, 480 k-points): from 15 s (bands at 150 k-points) to 25 s (bands at 320 k-points) on 4 vCPUs (AMD EPYC), summing to 77 s.", "r²SCAN single point with band energies (4 atoms, 480 k-points, bands at 968 k-points): 10 s on 16 vCPUs (AMD EPYC).", "BoltzTraP2, band interpolation and Boltzmann transport, 3 runs (4 atoms, 4 bands): from 3 s (150 irreducible k-points) to 6 s (968 irreducible k-points) on 4 vCPUs (Intel Xeon), summing to 12 s.", "Together these used 8.6 vCPU-minutes."]}}